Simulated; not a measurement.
{"material": "amorphous SiO₂/largely crystalline HfO₂ with an oxide layer of 50% Dy and 50% Ge", "family": "dipole layers between amorphous silica and largely crystalline hafnia", "design": {"dopant": "Ge", "codopant": "Dy", "share": 50}, "added_cations_1e14_per_cm2": {"Dy": 3.63, "Ge": 3.63}, "method": "Learned potentials made this structure. NEP89 quenched the two films, and PET-MAD relaxed them, and then, with every mass set to 25 u, melted the middle of the stack at 5000 K, held it at 3200 K for 4.5 ps, cooled it to 1400 K in 9 ps and then to 100 K, and relaxed it. r²SCAN in our DFT code at 500 eV (PAW, Γ point, dipole correction) then relaxed it for up to 12 steps, towards 0.12 eV/Å. Atoms tagged 0 stayed where the potentials put them, and those tagged 2 moved as one body. The undoped stacks' and crystalline oxides' values were calculated beforehand in our DFT code, with the same PAW files. A threshold shift is the vacuum step of a blank, which is the same stack with a layer of HfO₂, less this stack's. The learned potential is poor for open 4f shells, so it melted Y in place of Dy, and only the DFT relaxation tells the two apart. There Dy is trivalent, with its 4f electrons held in the core, so their levels are left out of the gap.", "check_against_measurements": "This method missed its check: for six elements, differences between mean shifts were 0.32 V off, where 0.25 was allowed and predicting no change gives 0.44. That supports a large change's direction, and not its size. The other quantities are unchecked. Measured with Dy alone, in other stacks: about −0.25 V from a 1 nm cap, of which an unknown share reached the interface (Van Elshocht et al., Journal of Vacuum Science and Technology B 27, 209, 2009). No measured shift was compared for Ge.", "limits": "There is no silicon channel, gate metal or fixed charge, and the layer was put at the interface by hand. The potentials have no explicit long-range electrostatics. PET-MAD's energies favour large dipoles more than r²SCAN's do, so it probably exaggerates differences between layers. The slab's free faces can set its gap. The melt's height is fixed by an assumed volume for each oxide, which the added thickness mostly repeats.", "note": "This is one small glass. Its step scatters from glass to glass by 0.6 to 1.2 V, depending on the layer, so only the mean of many is a prediction. A state's shares are as our DFT code divides it among the atoms, and another division would give other shares.", "caution": "Some of these results are doubtful; see the notes after them.", "zero_of_the_shifts": "The blank only adds HfO₂ to HfO₂, which should shift nothing, yet its vacuum step lies 0.26 ± 0.05 V from that of the stack with no layer, for an unknown cause. So the zero of these shifts is unsure by about that much, and those from the blank were mostly more negative than the measured ones. This layer's mean shift is negative from the blank and positive from the stack with no layer, so the calculation doesn't show which way it moves a threshold.", "threshold_shift_of_all_cells_V": {"mean": -0.188, "standard_error": 0.068, "cells": 127, "mean_from_the_stack_with_no_layer": 0.074}, "r2SCAN": {"vacuum_step_hafnia_less_silica_eV": -1.266, "slab_gap_eV": 4.081, "highest_filled_state_shares": {"O": 0.95, "Si": 0.03, "Hf": 0.0, "Dy": 0.01, "Ge": 0.0}, "lowest_empty_state_shares": {"O": 0.42, "Si": 0.0, "Hf": 0.52, "Dy": 0.0, "Ge": 0.06}, "threshold_shift_V": -0.151, "largest_force_left_eV_per_angstrom": 0.159, "dopants": {"Dy": {"effective_coordination_number": 5.89, "oxygen_bond_angstrom": 2.284, "share_of_its_oxygens_on_Si": 0.67, "share_of_its_oxygens_on_Hf": 0.48}, "Ge": {"effective_coordination_number": 4.64, "oxygen_bond_angstrom": 1.816, "share_of_its_oxygens_on_Si": 0.22, "share_of_its_oxygens_on_Hf": 0.72}}, "Si_O_Si_bridges": 40, "oxygens_on_one_Si": 16, "O_O_bonds": 0}, "structure_from_the_learned_potentials": {"cell_angstrom": [10.5, 10.5, 29.0], "elements": "O O O O O O Si O O O O O Si Si O O Si O O Si O O Si Si O O O Si O Si Si O O O O O Si O O O Si O O Si Si Si O Si Si Si Si Si O O Si Si O O O O O Si O O Si O O O O O O O Hf O Hf Hf O Hf Hf Hf O Hf O O O O O O O Hf Hf O Hf Hf O O O O Hf O O O Hf O O O O Hf O O O O O Hf O O O Hf Hf Hf O Hf O O O Hf Hf O O O O O O O O O O Hf Hf O O O Hf O Dy Ge O O O O Dy O Dy O O O Ge O Ge O O O Dy Ge O O", "tags": "1101110100001111010000111111010101100110101000101111100111111001100000012111212122221221212121112122112121121112211121111222212211221222212111221111111111111111111111", "positions_angstrom": [[6.248, 2.96, 11.77], [4.146, 8.658, 14.992], [5.738, 10.232, 6.234], [0.011, 1.789, 14.502], [3.764, 4.219, 12.295], [7.658, 8.489, 12.272], [6.43, 6.566, 7.462], [9.238, 4.68, 11.056], [1.25, 0.537, 7.347], [0.655, 1.933, 5.227], [3.642, 8.702, 6.672], [6.142, 5.999, 8.984], [1.186, 2.517, 13.562], [4.922, 6.492, 9.911], [10.054, 1.365, 9.038], [6.781, 7.799, 15.11], [0.728, 7.141, 7.863], [2.298, 1.943, 9.317], [9.621, 7.134, 5.317], [8.644, 1.46, 8.202], [10.139, 5.967, 7.621], [3.02, 0.403, 5.554], [2.993, 5.079, 11.154], [2.361, 10.461, 12.099], [8.098, 0.441, 13.446], [6.87, 0.444, 11.194], [1.521, 9.048, 11.755], [0.189, 4.844, 11.648], [0.461, 9.756, 5.122], [6.725, 6.888, 16.397], [0.999, 1.764, 8.384], [4.077, 5.089, 9.984], [2.16, 6.698, 7.211], [1.0, 7.469, 9.496], [5.004, 1.897, 9.87], [4.944, 6.432, 6.748], [1.363, 0.512, 5.731], [7.609, 2.204, 9.333], [3.234, 10.407, 13.458], [7.773, 0.113, 7.976], [3.675, 1.076, 9.516], [8.379, 9.39, 5.805], [5.024, 3.403, 14.248], [7.14, 9.61, 6.862], [4.124, 10.233, 6.612], [3.674, 7.267, 7.383], [10.453, 1.36, 18.398], [10.28, 2.947, 6.212], [1.359, 7.521, 11.113], [8.418, 4.91, 15.157], [4.541, 10.154, 14.41], [6.499, 1.895, 10.52], [1.528, 4.54, 10.738], [0.056, 8.493, 7.268], [9.87, 8.713, 5.815], [7.145, 9.986, 12.49], [1.515, 1.36, 12.426], [0.22, 6.563, 11.863], [2.278, 3.074, 14.684], [10.162, 9.458, 14.833], [7.609, 7.123, 17.783], [9.252, 5.818, 6.264], [8.962, 2.128, 6.75], [5.478, 7.185, 11.216], [5.356, 3.961, 12.727], [9.746, 4.379, 5.621], [3.961, 7.389, 8.978], [6.796, 8.162, 7.526], [7.65, 5.815, 6.67], [4.055, 0.388, 8.105], [0.745, 3.134, 7.527], [3.303, 0.122, 10.782], [5.14, 6.602, 22.348], [8.574, 6.848, 20.176], [3.36, 7.2, 16.13], [8.714, 5.346, 18.454], [5.14, 2.718, 23.822], [6.967, 8.167, 19.645], [3.39, 4.014, 23.452], [1.876, 0.508, 18.525], [1.64, 2.719, 23.824], [6.892, 9.265, 23.449], [10.39, 0.235, 22.063], [6.89, 2.764, 21.867], [6.823, 9.66, 18.169], [5.143, 7.97, 23.819], [5.14, 10.41, 23.874], [3.516, 1.746, 18.518], [3.388, 2.763, 21.867], [1.54, 5.702, 18.303], [3.39, 9.264, 23.449], [8.568, 3.109, 18.113], [6.888, 4.014, 23.451], [10.118, 2.825, 19.806], [5.181, 9.234, 20.047], [2.866, 4.454, 19.244], [3.39, 0.236, 22.06], [8.679, 4.211, 20.244], [8.638, 6.6, 22.349], [10.394, 8.015, 21.863], [1.523, 9.442, 19.795], [8.497, 1.511, 20.162], [10.391, 9.262, 23.45], [1.717, 1.981, 20.204], [3.392, 5.487, 22.062], [5.219, 6.785, 17.035], [5.291, 1.411, 20.312], [1.64, 6.6, 22.347], [6.556, 1.688, 18.074], [1.618, 6.87, 20.198], [7.01, 5.349, 15.885], [8.641, 7.969, 23.82], [8.64, 10.411, 23.878], [6.944, 3.018, 19.698], [2.359, 5.28, 16.455], [3.224, 6.919, 18.242], [10.391, 2.762, 21.869], [8.508, 0.343, 18.337], [10.306, 8.19, 19.715], [5.151, 0.271, 18.685], [9.998, 9.335, 17.805], [5.142, 1.351, 22.349], [3.392, 8.014, 21.865], [1.64, 5.16, 23.874], [5.14, 5.16, 23.876], [4.762, 5.307, 18.572], [1.64, 1.35, 22.351], [8.642, 2.72, 23.824], [6.715, 4.799, 18.595], [5.011, 3.775, 19.949], [8.637, 5.16, 23.878], [6.889, 5.486, 22.062], [3.482, 9.661, 18.214], [6.894, 8.015, 21.864], [1.64, 7.969, 23.818], [6.893, 0.238, 22.061], [1.641, 10.41, 23.877], [3.362, 8.258, 19.771], [10.389, 4.014, 23.453], [1.512, 7.91, 16.305], [5.131, 6.731, 20.061], [8.639, 9.395, 19.881], [8.642, 1.352, 22.352], [10.388, 5.487, 22.064], [10.027, 2.873, 16.534], [0.536, 9.322, 16.349], [0.52, 3.856, 12.928], [3.904, 5.928, 14.615], [4.58, 3.917, 16.75], [9.489, 5.052, 16.412], [8.084, 6.281, 11.961], [2.726, 6.684, 11.53], [5.41, 7.37, 13.419], [8.225, 3.282, 15.093], [0.335, 4.121, 18.471], [8.663, 0.898, 16.269], [3.42, 2.885, 19.948], [10.322, 6.723, 18.345], [9.29, 0.456, 14.675], [8.804, 5.713, 13.857], [6.22, 5.318, 12.842], [5.062, 0.714, 15.476], [6.271, 2.556, 15.961], [3.57, 4.246, 15.292], [5.692, 9.768, 13.275], [1.498, 0.274, 16.576]]}, "structure_after_r2SCAN": {"cell_angstrom": [10.5, 10.5, 29.0], "elements": "O O O O O O Si O O O O O Si Si O O Si O O Si O O Si Si O O O Si O Si Si O O O O O Si O O O Si O O Si Si Si O Si Si Si Si Si O O Si Si O O O O O Si O O Si O O O O O O O Hf O Hf Hf O Hf Hf Hf O Hf O O O O O O O Hf Hf O Hf Hf O O O O Hf O O O Hf O O O O Hf O O O O O Hf O O O Hf Hf Hf O Hf O O O Hf Hf O O O O O O O O O O Hf Hf O O O Hf O Dy Ge O O O O Dy O Dy O O O Ge O Ge O O O Dy Ge O O", "tags": "1101110100001111010000111111010101100110101000101111100111111001100000012111212122221221212121112122112121121112211121111222212211221222212111221111111111111111111111", "positions_angstrom": [[6.216, 2.618, 11.746], [3.735, 8.252, 14.675], [5.738, 10.232, 6.234], [-0.33, 1.38, 14.019], [3.584, 3.755, 11.92], [7.624, 8.342, 11.848], [6.43, 6.566, 7.462], [9.104, 4.779, 10.708], [1.25, 0.537, 7.347], [0.655, 1.933, 5.227], [3.642, 8.702, 6.672], [6.142, 5.999, 8.984], [0.864, 2.191, 13.174], [4.83, 6.357, 9.827], [10.05, 1.371, 9.034], [6.356, 7.224, 14.681], [0.728, 7.141, 7.863], [2.274, 1.93, 9.334], [9.621, 7.134, 5.317], [8.644, 1.46, 8.202], [10.139, 5.967, 7.621], [3.02, 0.403, 5.554], [2.875, 4.799, 10.907], [2.324, 10.28, 11.946], [7.664, 0.27, 13.042], [6.478, 0.135, 10.84], [1.61, 8.804, 11.702], [0.014, 4.739, 11.41], [0.461, 9.756, 5.122], [6.307, 6.331, 15.976], [0.999, 1.764, 8.384], [3.979, 4.964, 9.754], [2.16, 6.698, 7.211], [1.009, 7.375, 9.484], [4.915, 1.983, 9.764], [4.944, 6.432, 6.748], [1.363, 0.512, 5.731], [7.58, 2.138, 9.332], [3.123, 10.355, 13.347], [7.773, 0.113, 7.976], [3.641, 1.059, 9.492], [8.379, 9.39, 5.805], [4.722, 2.947, 13.986], [7.14, 9.61, 6.862], [4.124, 10.233, 6.612], [3.674, 7.267, 7.383], [9.978, 0.785, 17.838], [10.28, 2.947, 6.212], [1.374, 7.299, 11.084], [8.143, 4.464, 14.693], [4.336, 9.73, 14.236], [6.394, 1.708, 10.39], [1.368, 4.433, 10.484], [0.056, 8.493, 7.268], [9.87, 8.713, 5.815], [6.828, 9.676, 12.128], [1.326, 1.074, 12.076], [0.266, 6.362, 11.844], [1.924, 2.659, 14.342], [9.638, 9.006, 14.251], [7.228, 6.601, 17.315], [9.252, 5.818, 6.264], [8.962, 2.128, 6.75], [5.431, 7.008, 11.131], [5.135, 3.566, 12.518], [9.746, 4.379, 5.621], [3.961, 7.389, 8.978], [6.796, 8.162, 7.526], [7.65, 5.815, 6.67], [4.055, 0.388, 8.105], [0.745, 3.134, 7.527], [3.318, 0.0, 10.681], [4.666, 5.944, 21.815], [8.126, 6.24, 19.665], [2.886, 6.74, 15.771], [8.298, 4.785, 17.906], [4.665, 2.06, 23.288], [6.51, 7.578, 19.111], [2.915, 3.356, 22.918], [1.4, -0.122, 17.917], [1.166, 2.061, 23.291], [6.417, 8.607, 22.916], [9.916, -0.422, 21.53], [6.415, 2.107, 21.334], [6.393, 9.062, 17.586], [4.668, 7.312, 23.286], [4.665, 9.753, 23.34], [2.985, 1.144, 17.788], [2.914, 2.106, 21.334], [1.137, 5.027, 17.93], [2.916, 8.607, 22.916], [8.004, 2.666, 17.43], [6.413, 3.356, 22.918], [9.744, 2.171, 19.307], [4.724, 8.664, 19.38], [2.448, 3.742, 18.804], [2.916, -0.421, 21.527], [8.32, 3.595, 19.69], [8.164, 5.943, 21.816], [9.919, 7.357, 21.33], [1.066, 8.816, 19.238], [8.079, 0.933, 19.612], [9.916, 8.604, 22.917], [1.281, 1.259, 19.663], [2.917, 4.829, 21.529], [4.809, 6.229, 16.618], [4.417, 0.724, 19.731], [1.165, 5.943, 21.814], [6.158, 1.106, 17.721], [1.164, 6.228, 19.715], [6.741, 4.792, 15.546], [8.166, 7.312, 23.287], [8.165, 9.753, 23.345], [6.584, 2.522, 19.2], [2.026, 4.724, 16.106], [2.759, 6.341, 17.805], [9.916, 2.104, 21.336], [8.052, -0.273, 17.807], [9.851, 7.578, 19.198], [4.662, -0.339, 17.916], [9.526, 8.728, 17.238], [4.667, 0.693, 21.816], [2.917, 7.356, 21.332], [1.165, 4.502, 23.342], [4.665, 4.503, 23.343], [4.313, 4.694, 18.134], [1.165, 0.693, 21.818], [8.167, 2.062, 23.291], [6.293, 4.332, 18.219], [4.625, 3.127, 19.44], [8.162, 4.502, 23.344], [6.414, 4.829, 21.529], [2.979, 8.995, 17.569], [6.419, 7.357, 21.331], [1.165, 7.311, 23.285], [6.418, -0.419, 21.528], [1.166, 9.752, 23.344], [2.916, 7.697, 19.272], [9.914, 3.357, 22.92], [1.013, 7.337, 15.653], [4.653, 6.157, 19.606], [8.182, 8.795, 19.353], [8.168, 0.694, 21.819], [9.913, 4.829, 21.53], [9.672, 2.366, 16.055], [0.018, 8.73, 15.747], [0.224, 3.543, 12.544], [3.478, 5.45, 14.275], [4.266, 3.401, 16.404], [9.236, 4.553, 15.92], [7.689, 6.135, 11.665], [2.752, 6.401, 11.455], [4.84, 6.902, 13.164], [7.943, 2.85, 14.555], [-0.106, 3.478, 17.965], [8.248, 0.457, 15.78], [3.096, 2.095, 19.396], [9.935, 6.114, 17.862], [8.914, 0.085, 14.178], [8.487, 5.386, 13.474], [5.859, 4.992, 12.611], [4.864, 0.114, 15.48], [6.12, 2.175, 15.685], [3.23, 3.763, 14.974], [5.45, 9.343, 13.048], [0.979, -0.319, 15.984]]}, "notes_on_the_results": {"known_limit": "Where our DFT code holds a lanthanide's 4f shell in the core, it uses pslibrary's PAW files with an added f projector. That projector was set by agreement with VASP, so a repeat in VASP isn't wholly independent. "}, "run_times": ["melt and quench of 2 cells with the learned potential PET-MAD, 64 runs (166 atoms): 1,964 to 5,375 s each on 4 vCPUs (AMD EPYC, Intel Xeon).", "r²SCAN relaxation in our DFT code, 128 runs (166 atoms): 105 to 1,311 s each on 16 vCPUs (AMD EPYC, Intel Xeon).", "HSE06 single point in our DFT code, 4 runs (166 atoms): 472 to 553 s each on 16 vCPUs (AMD EPYC)."]}